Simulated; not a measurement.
{"formula": "Sc4CoNi2", "space_group": "R-3m", "property": "orbital make-up of the electronic states", "method": {"name": "r²SCAN, with Löwdin's projections of the states", "program": "our DFT code", "known_error": "In our tests on 61 crystals, our DFT code and VASP agreed within 0.05 eV on a centre and 1 point on a share nine times in ten, but another choice of orbitals often changes a share by 10 to 60% of itself, and typically moves a centre by 0.1 eV, or by 0.3 for an early metal's d and 0.7 for a metal's p."}, "notes": ["Our DFT code projects the states on free atoms' orbitals, made orthogonal by Löwdin's method, and our own script averages over energy, so counts and shares are approximate.", "A shell's centre is the mean energy of the middle 80% of its filled states, over all its element's atoms, and its marks are the means around their 10% and 90% points. Its count includes its share of the bonds, so a formally empty shell has one too.", "Energies are from the Fermi level, and states are counted down to −12 eV, or −17 for Sc 3d. A shell may have gaps between its marks, so its centre is a mean and needn't be a level. Weight in a distant band can pull a mark far out, and the centre too.", "Densities of states are of both spins, and are converged to about 5%, except beside narrow peaks and in dips. Those at the Fermi level are averaged over about 0.1 eV, so beside a steep edge they take in its tail.", "The rest of the states lies in shells that aren't named, such as most elements' outer s, or in no orbital, as between the atoms. Most metals' empty p shells aren't projected on, so their neighbours' counts and shares take in part of that weight.", "The d shell of Sc is wide enough to take in part of the neighbours' states, so its weight in the filled states and at the Fermi level can be too high.", "The remaining notes are on the crystal's structure and ground state.", "r²SCAN puts the magnetic metals Cr, Fe and Co too low in energy beside many of their compounds, so one that has been made can seem unstable, most of all where that element is among its competing phases.", "A non-collinear magnetic order, of which none was calculated, may be lower.", "r²SCAN can give a metal moments that are too large, or that the real one lacks, and can choose the wrong order."], "values": {"filled_shells": {"Sc 3d": {"electrons_per_atom": 1.9, "centre_eV": -1.79, "lower_mark_eV": -3.4, "upper_mark_eV": -0.4}, "Co 3d": {"electrons_per_atom": 7.9, "centre_eV": -1.8, "lower_mark_eV": -3.0, "upper_mark_eV": -1.0}, "Ni 3d": {"electrons_per_atom": 8.8, "centre_eV": -2.23, "lower_mark_eV": -2.8, "upper_mark_eV": -1.5}}, "states_at_the_fermi_level_per_eV_per_atom": 0.5, "mean_states_per_eV_per_atom_in_ranges_from_the_fermi_level": {"−1.5 to 0 eV": 0.9, "−0.3 to 0 eV": 0.53, "0 to 0.3 eV": 0.51, "0 to 1.5 eV": 0.97}, "shares_at_the_fermi_level_percent": {"Sc 3d": 49, "Ni 3d": 13, "Co 3d": 6, "the rest": 32}, "states_at_the_fermi_level_per_eV_per_atom_of_its_element": {"Sc 3d": 0.42, "Co 3d": 0.2, "Ni 3d": 0.23}}, "structure": {"cell": {"a": 4.41, "c": 21.684}, "sites": [["Sc", "6c", 0, 0, 0.1247], ["Sc", "6c", 0, 0, 0.3763], ["Co", "3a", 0, 0, 0], ["Ni", "6c", 0, 0, 0.254]], "relaxed_in": "r²SCAN", "starting_structure": "a calculated one from the Alexandria database"}, "ground_state": {"method": "r²SCAN", "program": "our DFT code", "energy_above_hull_meV_per_atom": 55, "magnetic_order": "antiferromagnetic"}, "notes_on_the_results": {"notes": ["Within 1.5 eV of the Fermi level the density of states, per eV and atom and averaged over about 0.1 eV, is highest (1.99) at −1.25 eV. Within 1.5 eV of the Fermi level it is lowest (0.50) at the Fermi level."]}, "run_times": {"this_property": ["Our DFT code, r²SCAN single point with density of states, 2 runs (14 atoms, 200 k-points, 1,215-point k-mesh for the density of states, spin-polarised): 86 s to 2.6 min each on 16 vCPUs (AMD EPYC)."]}}